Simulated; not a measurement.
{"formula": "C32H24N2O14Rh2", "space_group": "P-1", "property": "Bader charges", "method": {"name": "r²SCAN+rVV10, with Bader's analysis of the density", "program": "our DFT code", "known_error": "In our tests on over 100 crystals, our DFT code's and VASP's mean charges of an element differed by 0.01 e in the median, and by about 0.3 e at most, in perchlorates, where our DFT code's match a calculation with all the electrons."}, "notes": ["Sites are numbered by element in the order of the structure's list, and are given only where an element's atoms differ by 0.05 e or more.", "A Bader charge is not an oxidation state: in a salt it's usually smaller, and in an alloy it also counts how the atoms share the space.", "Our own script averages the atoms' charges, and gives any maximum of the density on a bond between two like atoms of a non-metal or metalloid to those atoms.", "The remaining notes are on the crystal's structure and ground state.", "Where the moments lie on non-metals, the gap in r²SCAN+rVV10 can be far narrower than a hybrid functional's.", "r²SCAN+rVV10 can choose the wrong magnetic order, or give one to a crystal that really has none."], "caution": "The crystal's structure or ground state is in some doubt; see the notes after the results.", "structure": {"cell": {"a": 9.475, "b": 10.157, "c": 10.212, "alpha": 76.36, "beta": 63.33, "gamma": 64.52}, "sites": [["N", "2i", 0.1464, 0.4873, 0.01], ["H", "2i", 0.0077, 0.0895, 0.8685], ["H", "2i", 0.0133, 0.3808, 0.8129], ["H", "2i", 0.0621, 0.6795, 0.7679], ["H", "2i", 0.1875, 0.8306, 0.8007], ["H", "2i", 0.2207, 0.0751, 0.6382], ["H", "2i", 0.2407, 0.2281, 0.4085], ["H", "2i", 0.2449, 0.2219, 0.1845], ["H", "2i", 0.2797, 0.3588, 0.831], ["H", "2i", 0.3932, 0.0583, 0.7705], ["H", "2i", 0.3885, 0.6573, 0.5643], ["H", "2i", 0.4218, 0.9636, 0.1186], ["H", "2i", 0.4117, 0.8066, 0.3309], ["Rh", "2i", 0.3764, 0.4897, 0.0053], ["C", "2i", 0.0081, 0.4343, 0.8962], ["C", "2i", 0.0168, 0.2089, 0.2005], ["C", "2i", 0.0547, 0.877, 0.8162], ["C", "2i", 0.0447, 0.9792, 0.1461], ["C", "2i", 0.154, 0.4217, 0.9064], ["C", "2i", 0.1885, 0.153, 0.1759], ["C", "2i", 0.216, 0.9211, 0.1249], ["C", "2i", 0.288, 1.0091, 0.1383], ["C", "2i", 0.3041, 0.1355, 0.5962], ["C", "2i", 0.3155, 0.2206, 0.4665], ["C", "2i", 0.3198, 0.7666, 0.0864], ["C", "2i", 0.4023, 0.1253, 0.6691], ["C", "2i", 0.4269, 0.295, 0.4081], ["C", "2i", 0.4451, 0.3798, 0.2655], ["C", "2i", 0.4745, 0.7154, 0.5184], ["C", "2i", 0.4874, 0.7996, 0.388], ["O", "2i", 0.0598, 1.0094, 0.498], ["O", "2i", 0.089, 0.6108, 0.489], ["O", "2i", 0.1927, 0.6672, 0.4229], ["O", "2i", 0.2436, 0.6952, 0.076], ["O", "2i", 0.3374, 0.4011, 0.2135], ["O", "2i", 0.4307, 0.5774, 0.7957], ["O", "2i", 0.4758, 0.7169, 0.0662]], "relaxed_in": "r²SCAN+rVV10", "starting_structure": "a measured one from the Crystallography Open Database"}, "values": {"mean_charges_e": {"N": -1.27, "H": 0.08, "Rh": 1.1, "C": 0.25, "O": -0.68}, "charges_of_unlike_sites_e": {"H1": 0.08, "H2": 0.11, "H3": 0.05, "H4": 0.07, "H5": 0.06, "H6": 0.08, "H7": 0.09, "H8": 0.12, "H9": 0.05, "H10": 0.08, "H11": 0.07, "H12": 0.07, "C1": 0.54, "C2": -0.04, "C3": -0.03, "C4": -0.04, "C5": 0.54, "C6": -0.03, "C7": -0.03, "C8": -0.04, "C9": -0.03, "C10": -0.03, "C11": 1.64, "C12": -0.05, "C13": -0.03, "C14": 1.64, "C15": -0.03, "C16": -0.03, "O1": -0.02, "O2": 0.0, "O3": -0.02, "O4": -1.17, "O5": -1.17, "O6": -1.17, "O7": -1.17}, "mean_basin_volumes_Å3": {"N": 12.1, "H": 6.6, "Rh": 12.9, "C": 10.6, "O": 15.7}}, "ground_state": {"method": "r²SCAN+rVV10", "program": "our DFT code", "energy_above_hull_meV_per_atom": 377, "magnetic_order": "ferromagnetic", "kind_of_order_is_decided_in_this_method": false}, "notes_on_the_results": {"notes": ["The basins leave out 3% of the cell, where the density is under 0.001 electrons per bohr³.", "The remaining notes are on the crystal's structure and ground state.", "Its volume ends 5% smaller than in the measured structure from which it began. The calculation leaves out thermal and zero-point expansion.", "The magnetic order is undecided, since the lowest states are too close to rank with confidence."]}, "run_times": {"this_property": ["Our DFT code, r²SCAN+rVV10 single point with Bader charges (74 atoms, 4×4×4 k-mesh, spin-polarised): 3.0 min on 16 vCPUs (AMD EPYC)."]}}